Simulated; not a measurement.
{"formula": "Zr3Ru2Pd", "space_group": "P4/mmm", "property": "Bader charges", "method": {"name": "r²SCAN, with Bader's analysis of the density", "program": "our DFT code", "known_error": "In our tests on over 100 crystals, our DFT code's and VASP's mean charges of an element differed by 0.01 e in the median, and by about 0.3 e at most, in perchlorates, where our DFT code's match a calculation with all the electrons."}, "notes": ["A Bader charge is not an oxidation state: in a salt it's usually smaller, and in an alloy it also counts how the atoms share the space.", "Our own script averages the atoms' charges, and gives any maximum of the density on a bond between two like atoms of a non-metal or metalloid to those atoms.", "Electrons between the atoms, as in an electride, count as an atom's unless the density has a maximum there."], "values": {"mean_charges_e": {"Zr": 1.53, "Ru": -1.6, "Pd": -1.38}, "mean_basin_volumes_Å3": {"Zr": 13.6, "Ru": 21.8, "Pd": 22.1}}, "structure": {"cell": {"a": 3.232, "c": 10.199}, "sites": [["Zr", "1a", 0, 0, 0], ["Zr", "2g", 0, 0, 0.3233], ["Ru", "2h", 0.5, 0.5, 0.1628], ["Pd", "1d", 0.5, 0.5, 0.5]], "relaxed_in": "r²SCAN", "starting_structure": "a calculated one from the Alexandria database"}, "ground_state": {"method": "r²SCAN", "program": "our DFT code", "energy_above_hull_meV_per_atom": 43, "magnetic_order": "none"}, "run_times": {"this_property": ["Our DFT code, r²SCAN single point with Bader charges (6 atoms, 864 k-points): 22 s on 4 vCPUs (Intel Xeon)."]}}